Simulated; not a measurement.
{"property": "hyperfine couplings of a paramagnetic defect, as ESR and ENDOR would see them", "host": "wurtzite AlN", "formula": "AlN", "defect": "C on a site of N next to Ge on a site of Al", "symbol": "C_N–Ge_Al", "charge": -1, "spin_S": "1/2", "method": "Every coupling is calculated by DFT, and not measured, in the plane-wave PAW program VASP 6.6.1 (a patched build), with the tensors as in Szász, Hornos, Marsman and Gali (Phys. Rev. B 88, 075202). Each is under its method's name: the screened hybrid HSE06; DD-PBE0, an unscreened hybrid with a share of 1/ε∞ = 0.236 of exact exchange (with ε∞ from r²SCAN in our DFT code); the meta-GGA r²SCAN; or the GGA PBEsol. With less exact exchange a trapped carrier tends to spread further. The cell has 160 sites, on r²SCAN's lattice from our DFT code, with the Γ point alone, a cutoff of 400 eV and the PAW files Al_GW, C, Ge_d_GW and N. The starting structure and the spin came from an earlier search over sites, shapes and spins, in r²SCAN and HSE06 in our DFT code. HSE06 relaxed it at that spin, aiming at forces under 0.05 eV/Å. Each method was then made self-consistent at that one structure and spin, from HSE06's orbitals. To show the one k-point's error, which is probably smaller in the hybrids, PBEsol was also run on a 2×2×2 Monkhorst–Pack mesh. The contact term includes VASP's perturbative term for the core's polarisation at C and N, which VASP finds with a GGA's potential in every method. It leaves out the frozen core's polarisation at Al and Ge. The calculation is scalar-relativistic, with no spin–orbit coupling, and so has no g shift and no orbital term. It has no vibrations either. Nuclear spins, moments and abundances are from EasySpin's table, after Stone (IAEA INDC(NDS)-0658 and 0650).", "lab_check": "For nuclei other than transition-metal guests' own, the method passed its check against 73 measured couplings of 45 centres: HSE06's median error in a coupling's size was 7%, with 65 within 30%. DD-PBE0's was 7%, r²SCAN's 10% and PBEsol's 19%. HSE06's median error in 16 measured quadrupole couplings' sizes was 8%, and 58 of 71 centres had the point group of their source's model. Signs weren't checked, and many of the measured values were read from abstracts or from others' tables. Another 8 measured centres have no finished calculation.", "known_error": "In tests in HSE06 on a few centres, the largest coupling of the atom with the most spin changed by up to 7% in a cell twice as large (5 centres, in SiC, AlN, Si₃N₄ and HfO₂), by up to 3% with a higher cutoff and finer grids (9 centres), and by under 1% when relaxed further (10). In the first two of those tests, weaker couplings changed by up to 11% and 6%. All of those were at the Γ point. For five more centres in smaller cells of InGaZnO₄, In₂O₃ and ZnO, three of them at a mean-value point, the higher cutoff and finer grids changed none by over 4%. In narrower gaps the spin reaches further, and the errors are larger: for Se⁺ in Si, in PBEsol, 512 sites on a mesh changed the nearest Si's coupling by about 20%, and a weaker one by over a factor of two. Each PAW file was tested on a few small radicals or free ions, against all-electron X2C in PySCF in the same functional, with the coupling's operator by our own code. Each isotope below has VASP's error in a for the worst test with s-like spin, and for the worst with pure p or d spin, whose a comes from polarisation alone, where there was such a test. Those errors are percentages of the all-electron HSE06 value, and a positive one lies on the side away from zero. With p or d spin, much of r²SCAN's and PBEsol's difference from HSE06 in a is this error in the core's treatment, so b and the atoms' spins compare the functionals more fairly. The field gradients weren't tested in that way. Quadrupole couplings of B, Zn, Ga, Ge and In may be somewhat off. Searching 61 defects again, with three times the random moves, found a lower state at 7 of their 183 stable charges (4%).", "definitions": "Couplings are for H = S·A·I, with the state's whole spin S, and include the sign of the isotope's magnetic moment. The isotropic part a is the contact term. The axial part b is half of the dipolar principal value of largest size, so an axial tensor has a + 2b along its axis and a − b across it. At g = 2, 28.0 MHz splits a line by 1 mT. Vzz is the electric field gradient's principal value of largest size, and η is |Vxx − Vyy|/|Vzz|. In the methods other than HSE06, b and Vzz are from the principal values whose axes lie nearest to HSE06's. An atom's spin is the net spin, in electrons, of all the space that is nearer to it than to any other atom, so a vacancy's is shared among its neighbours. The parts by angular momentum are those within its PAW sphere, which misses much of a diffuse orbital and can take in some of a neighbour's. Places are in Å from the defect's middle. They and the axes are in the Cartesian frame of the primitive cell below. A small v is a vacancy.", "notes": ["In the search this charge was never the lowest, at any Fermi level in the gap, so it would be seen only out of equilibrium, as after light or irradiation.", "The quadrupole coupling of Al may be somewhat too small, through its PAW file."], "structure_in_HSE06": {"in_words": "One C lies on a 4-fold site of N, with 1 Ge at 1.91 Å and 3 Al at 1.93 to 1.95 Å. One Ge lies on a 4-fold site of Al, with 1 C at 1.91 Å and 3 N at 2.02 to 2.05 Å. Those two atoms are 1.91 Å apart.", "atoms_as_element_x_y_z_spin": ["C -0.79 -0.45 -0.29 0.00", "Ge 0.79 0.45 0.29 0.29", "Al -2.43 0.40 0.26 0.00", "Al -0.86 -2.30 0.26 0.00", "Al -0.86 -0.50 -2.24 0.00", "N 0.61 2.33 -0.45 0.14", "N 2.33 -0.63 -0.45 0.14", "N 0.64 0.37 2.33 0.13"]}, "spin_on_all_atoms_by_element": {"HSE06": {"Al": 0.18, "C": 0.0, "Ge": 0.29, "N": 0.53}, "DD-PBE0": {"Al": 0.18, "C": 0.0, "Ge": 0.28, "N": 0.53}, "r²SCAN": {"Al": 0.17, "C": 0.0, "Ge": 0.28, "N": 0.54}, "PBEsol": {"Al": 0.23, "C": 0.01, "Ge": 0.24, "N": 0.53}, "PBEsol on the mesh": {"Al": 0.2, "C": 0.01, "Ge": 0.27, "N": 0.53}}, "isotopes": {"⁷³Ge": {"I": "9/2", "γ/2π_MHz/T": -1.49, "Q_barn": -0.19, "natural_abundance_percent": 7.73, "tests_on_radicals": {"with s-like spin": {"all_electron_a_in_HSE06_MHz": -209, "VASP's_error_percent": {"HSE06": -3, "r²SCAN": -4, "PBEsol": 0}}, "with pure p spin": {"all_electron_a_in_HSE06_MHz": -60.2, "VASP's_error_percent": {"HSE06": -12, "r²SCAN": -18, "PBEsol": 1}}, "VASP's_error_in_b_in_HSE06_percent": -1}}, "¹³C": {"I": "1/2", "γ/2π_MHz/T": 10.708, "natural_abundance_percent": 1.07, "tests_on_radicals": {"with s-like spin": {"all_electron_a_in_HSE06_MHz": 288, "VASP's_error_percent": {"HSE06": 1, "r²SCAN": 9, "PBEsol": 5}}, "with pure p spin": {"all_electron_a_in_HSE06_MHz": 83.2, "VASP's_error_percent": {"HSE06": 5, "r²SCAN": 40, "PBEsol": 19}}, "VASP's_error_in_b_in_HSE06_percent": 3}}, "¹⁴N": {"I": "1", "γ/2π_MHz/T": 3.078, "Q_barn": 0.02044, "natural_abundance_percent": 99.632, "tests_on_radicals": {"with s-like spin": {"all_electron_a_in_HSE06_MHz": 127, "VASP's_error_percent": {"HSE06": 2, "r²SCAN": 13, "PBEsol": 5}}, "with pure p spin": {"all_electron_a_in_HSE06_MHz": 26.2, "VASP's_error_percent": {"HSE06": 6, "r²SCAN": 67, "PBEsol": 22}}, "VASP's_error_in_b_in_HSE06_percent": 3}}, "²⁷Al": {"I": "5/2", "γ/2π_MHz/T": 11.103, "Q_barn": 0.1466, "natural_abundance_percent": 100.0, "tests_on_radicals": {"with s-like spin": {"all_electron_a_in_HSE06_MHz": 640, "VASP's_error_percent": {"HSE06": -1, "r²SCAN": -5, "PBEsol": 0}}, "with pure p spin": {"all_electron_a_in_HSE06_MHz": -118, "VASP's_error_percent": {"HSE06": 4, "r²SCAN": 11, "PBEsol": -4}}, "VASP's_error_in_b_in_HSE06_percent": 0}}}, "about_the_shells": "No symmetry was imposed on the runs. The approximate point group has those of the crystal's operations that keep the nearby atoms within 0.07 Å (0.2 Å in a flexible network, if its bonds match), and the main spins and their couplings within 15%, in HSE06 or on a mesh if one was run. Spins and tensors are averaged over it, since the supercell and its k-point often have less symmetry than the defect. Where they split like nuclei by more than that, the group found is too low. A shell is the nuclei of one element that lie about as far from the defect's middle and whose principal values match within about 5% of the largest, by symmetry or by chance. Its values are their mean, and its place, neighbours and axis are those of one of them. Only the defect's own atoms, those with the most spin and the most strongly coupled are given, and none that lies nearly as close to the defect's image in the next cell. The values are for one frozen structure, whose spin can be gathered on fewer atoms than ESR finds. A real centre that hops or tunnels between like distortions shows their average, and one on another of the host's sites may differ.", "approximate_point_group": "Cs", "shells": [{"nucleus": "⁷³Ge", "count": 1, "role": "the defect's own and the one with the most spin in HSE06", "place_Å": "0.79 0.45 0.29", "neighbours": "1 C at 1.91 Å and 3 N at 2.02 to 2.05 Å", "spin_on_each_atom": {"HSE06": 0.287, "DD-PBE0": 0.285, "r²SCAN": 0.282, "PBEsol": 0.238, "PBEsol on the mesh": 0.269}, "spin_in_its_sphere_in_HSE06": {"s": 0.135, "p": 0.061, "d": 0.008}, "isotropic_a_MHz": {"HSE06": -505, "DD-PBE0": -504, "r²SCAN": -495, "PBEsol": -437, "PBEsol on the mesh": -497}, "axial_b_MHz": {"HSE06": -10.3, "DD-PBE0": -10.2, "r²SCAN": -10.2, "PBEsol": -7.38, "PBEsol on the mesh": -8.27}, "principal_values_in_HSE06_MHz": [-525, -495, -494], "axis_of_b_in_HSE06": "0.81 0.47 0.34", "quadrupole_coupling_eQVzz/h_MHz": {"HSE06": 92.6, "DD-PBE0": 92.2, "r²SCAN": 89.6, "PBEsol": 79.5, "PBEsol on the mesh": 81.9}, "η_in_HSE06": 0.1}, {"nucleus": "¹³C", "count": 1, "role": "the defect's own", "caution": "Some of these results are doubtful; see the notes after them.", "place_Å": "-0.79 -0.45 -0.29", "from_the_nearest_atom_with_the_most_spin_Å": 1.91, "neighbours": "1 Ge at 1.91 Å and 3 Al at 1.93 to 1.95 Å", "spin_on_each_atom": {"HSE06": 0.003, "DD-PBE0": 0.003, "r²SCAN": 0.002, "PBEsol": 0.007, "PBEsol on the mesh": 0.008}, "isotropic_a_MHz": {"HSE06": 2.37, "DD-PBE0": 2.65, "r²SCAN": 2.0, "PBEsol": 10.3, "PBEsol on the mesh": 4.49}, "core's_part_of_a_in_HSE06_MHz": 0.13, "axial_b_MHz": {"HSE06": 0.79, "DD-PBE0": 0.8, "r²SCAN": 0.74, "PBEsol": 0.88, "PBEsol on the mesh": 1.1}, "principal_values_in_HSE06_MHz": [3.95, 1.64, 1.53], "axis_of_b_in_HSE06": "0.85 0.49 0.21", "notes_on_the_results": {"caution": ["Between the one k-point and the mesh, PBEsol differs by over a third in this shell's largest hyperfine coupling, so every method is rough there."]}}, {"nucleus": "¹⁴N", "count": 2, "place_Å": "0.61 2.33 -0.45", "from_the_nearest_atom_with_the_most_spin_Å": 2.02, "neighbours": "3 Al at 1.85 to 1.87 Å and 1 Ge at 2.02 Å", "spin_on_each_atom": {"HSE06": 0.141, "DD-PBE0": 0.142, "r²SCAN": 0.142, "PBEsol": 0.123, "PBEsol on the mesh": 0.136}, "spin_in_its_sphere_in_HSE06": {"s": 0.023, "p": 0.081}, "isotropic_a_MHz": {"HSE06": 70.3, "DD-PBE0": 70.3, "r²SCAN": 72.9, "PBEsol": 63.7, "PBEsol on the mesh": 61.3}, "core's_part_of_a_in_HSE06_MHz": -5.0, "axial_b_MHz": {"HSE06": 6.1, "DD-PBE0": 6.12, "r²SCAN": 6.17, "PBEsol": 5.04, "PBEsol on the mesh": 5.72}, "principal_values_in_HSE06_MHz": [82.5, 64.3, 64.1], "axis_of_b_in_HSE06": "-0.35 0.79 -0.49", "quadrupole_coupling_eQVzz/h_MHz": {"HSE06": 1.2, "DD-PBE0": 1.19, "r²SCAN": 1.24, "PBEsol": 1.37, "PBEsol on the mesh": 1.19}, "η_in_HSE06": 0.44}, {"nucleus": "¹⁴N", "count": 1, "place_Å": "0.64 0.37 2.33", "from_the_nearest_atom_with_the_most_spin_Å": 2.05, "neighbours": "3 Al at 1.86 to 1.87 Å and 1 Ge at 2.05 Å", "spin_on_each_atom": {"HSE06": 0.126, "DD-PBE0": 0.126, "r²SCAN": 0.126, "PBEsol": 0.11, "PBEsol on the mesh": 0.122}, "spin_in_its_sphere_in_HSE06": {"s": 0.021, "p": 0.07}, "isotropic_a_MHz": {"HSE06": 64.4, "DD-PBE0": 64.3, "r²SCAN": 66.7, "PBEsol": 59.5, "PBEsol on the mesh": 58.5}, "core's_part_of_a_in_HSE06_MHz": -4.23, "axial_b_MHz": {"HSE06": 5.3, "DD-PBE0": 5.32, "r²SCAN": 5.35, "PBEsol": 4.38, "PBEsol on the mesh": 5.03}, "principal_values_in_HSE06_MHz": [75.0, 59.2, 58.9], "axis_of_b_in_HSE06": "-0.31 -0.18 0.93", "quadrupole_coupling_eQVzz/h_MHz": {"HSE06": 1.18, "DD-PBE0": 1.17, "r²SCAN": 1.23, "PBEsol": 1.36, "PBEsol on the mesh": 1.15}, "η_in_HSE06": 0.44}, {"nucleus": "²⁷Al", "count": 1, "place_Å": "-0.94 -0.54 2.73", "from_the_nearest_atom_with_the_most_spin_Å": 3.15, "neighbours": "4 N at 1.86 to 1.92 Å", "spin_on_each_atom": {"HSE06": 0.013, "DD-PBE0": 0.013, "r²SCAN": 0.012, "PBEsol": 0.013, "PBEsol on the mesh": 0.014}, "spin_in_its_sphere_in_HSE06": {"s": 0.002, "p": 0.003, "d": 0.002}, "isotropic_a_MHz": {"PBEsol": 17.5}, "axial_b_MHz": {"HSE06": 1.71, "DD-PBE0": 1.71, "r²SCAN": 1.69, "PBEsol": 1.43, "PBEsol on the mesh": 1.75}, "principal_values_in_HSE06_MHz": [18.1, 13.0, 12.9], "axis_of_b_in_HSE06": "0.82 0.47 0.32", "quadrupole_coupling_eQVzz/h_MHz": {"HSE06": 4.78, "DD-PBE0": 4.78, "r²SCAN": 4.63, "PBEsol": 4.42, "PBEsol on the mesh": 4.51}, "η_in_HSE06": 0.4}, {"nucleus": "²⁷Al", "count": 2, "caution": "Some of these results are doubtful; see the notes after them.", "place_Å": "-0.93 3.10 0.23", "from_the_nearest_atom_with_the_most_spin_Å": 3.16, "neighbours": "4 N at 1.85 to 1.91 Å", "spin_on_each_atom": {"HSE06": 0.009, "DD-PBE0": 0.009, "r²SCAN": 0.009, "PBEsol": 0.009, "PBEsol on the mesh": 0.009}, "spin_in_its_sphere_in_HSE06": {"s": 0.001, "p": 0.002, "d": 0.002}, "isotropic_a_MHz": {"HSE06": 10.1, "DD-PBE0": 10.3, "r²SCAN": 11.1, "PBEsol": 15.5, "PBEsol on the mesh": 7.7}, "axial_b_MHz": {"HSE06": 1.18, "DD-PBE0": 1.18, "r²SCAN": 1.19, "PBEsol": 0.99, "PBEsol on the mesh": 1.18}, "principal_values_in_HSE06_MHz": [12.5, 9.23, 8.68], "axis_of_b_in_HSE06": "-0.59 -0.05 0.80", "quadrupole_coupling_eQVzz/h_MHz": {"HSE06": -2.85, "DD-PBE0": -2.85, "r²SCAN": -2.75, "PBEsol": -2.64, "PBEsol on the mesh": -2.65}, "η_in_HSE06": 0.83, "notes_on_the_results": {"caution": ["Between the one k-point and the mesh, PBEsol differs by over a third in this shell's largest hyperfine coupling, so every method is rough there."]}}, {"nucleus": "²⁷Al", "count": 2, "place_Å": "2.21 4.86 2.72", "from_the_nearest_atom_with_the_most_spin_Å": 5.23, "neighbours": "4 N at 1.88 to 1.90 Å", "spin_on_each_atom": {"HSE06": 0.003, "DD-PBE0": 0.003, "r²SCAN": 0.003, "PBEsol": 0.004, "PBEsol on the mesh": 0.003}, "spin_in_its_sphere_in_HSE06": {"s": 0.001, "p": 0.001}, "isotropic_a_MHz": {"PBEsol": 14.1, "PBEsol on the mesh": 10.7}, "axial_b_MHz": {"HSE06": 0.43, "DD-PBE0": 0.43, "r²SCAN": 0.43, "PBEsol": 0.29, "PBEsol on the mesh": 0.39}, "principal_values_in_HSE06_MHz": [12.4, 11.1, 11.0], "axis_of_b_in_HSE06": "-0.07 0.99 0.15", "quadrupole_coupling_eQVzz/h_MHz": {"HSE06": 1.94, "DD-PBE0": 1.94, "r²SCAN": 1.9, "PBEsol": 1.8, "PBEsol on the mesh": 1.83}, "η_in_HSE06": 0.3}, {"nucleus": "²⁷Al", "count": 2, "place_Å": "2.20 3.05 0.24", "from_the_nearest_atom_with_the_most_spin_Å": 2.95, "neighbours": "4 N at 1.87 to 1.91 Å", "spin_on_each_atom": {"HSE06": 0.032, "DD-PBE0": 0.032, "r²SCAN": 0.028, "PBEsol": 0.026, "PBEsol on the mesh": 0.03}, "spin_in_its_sphere_in_HSE06": {"s": -0.001, "d": 0.003}, "isotropic_a_MHz": {"HSE06": -10.0, "DD-PBE0": -9.91, "r²SCAN": -10.9, "PBEsol": -5.73, "PBEsol on the mesh": -5.77}, "axial_b_MHz": {"HSE06": 1.6, "DD-PBE0": 1.6, "r²SCAN": 1.38, "PBEsol": 1.34, "PBEsol on the mesh": 1.6}, "principal_values_in_HSE06_MHz": [-11.7, -11.5, -6.82], "axis_of_b_in_HSE06": "0.10 0.95 -0.30", "quadrupole_coupling_eQVzz/h_MHz": {"HSE06": -3.58, "DD-PBE0": -3.58, "r²SCAN": -3.5, "PBEsol": -3.39, "PBEsol on the mesh": -3.41}, "η_in_HSE06": 0.37}], "agreement_between_methods": {"about": "Each is against HSE06. The overlap is 1 − Σ|s − s′|/Σ(|s| + |s′|) over all atoms, and is 1 where their spins are the same. The counts and the mean are over the shells above that have a principal value of 5 MHz or more in HSE06, and the mean is of the changes' sizes, in the principal value whose axis lies nearest to that of HSE06's largest. DD-PBE0 has nearly HSE06's share of exact exchange in this host, so their agreement is little test.", "DD-PBE0": {"overlap_of_the_atoms'_spins": 1.0, "shells_with_the_same_sign_of_a": "7 of 7", "same_strongest_shell": true, "mean_change_in_the_largest_principal_value_percent": 1}, "r²SCAN": {"overlap_of_the_atoms'_spins": 0.98, "shells_with_the_same_sign_of_a": "7 of 7", "same_strongest_shell": true, "mean_change_in_the_largest_principal_value_percent": 4}, "PBEsol": {"overlap_of_the_atoms'_spins": 0.88, "shells_with_the_same_sign_of_a": "7 of 7", "same_strongest_shell": true, "mean_change_in_the_largest_principal_value_percent": 20}}, "host_crystal": {"space_group": "P6_3mc", "primitive_cell_Å": ["3.1071 0.0000 0.0000", "-1.5536 2.6908 0.0000", "0.0000 0.0000 4.9789"], "supercell_matrix": [[-4, 0, 0], [1, -2, 2], [2, 5, 0]], "nearest_image_Å": 12.4}, "run_times": ["a rough start in PBEsol or PBEsol+U, an HSE06 relaxation, and the couplings in HSE06 and then in the three other methods, and in PBEsol on a mesh, in VASP (160 atoms): 3,036 s on 16 vCPUs (Intel Xeon)."]}